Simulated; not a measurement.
{"formula": "TiIrGe", "space_group": "Ima2", "property": "magnetic ground state among collinear orders", "method": {"name": "r²SCAN", "program": "dft", "known_error": "On metals with no moment on V to Ni or in an f shell in our tests, it told rightly whether a magnet has a net moment or is an antiferromagnet in 4 of 7, gave moments to 7 of 18 that have no magnetic order, and made weak magnets' moments several times too large. Its competing phases and elements may have used one too. Put on one zero, their energies agreed within 0.13 meV per atom in nine of ten, but about one magnetic run in fifty ended in another state."}, "notes": ["The moments are spins alone, and a site's is that within a sphere whose radius is about 0.4 of its atom's shortest bond.", "A label such as Ti1 counts that element's sites, in the structure's order.", "The values with spin–orbit coupling rest on a further run, with no atom moved and the spins started along c. All the others leave it out.", "The polarisation is averaged over about 0.1 eV.", "r²SCAN can give a metal moments that are too large, or that the real one lacks, and can choose the wrong order."], "caution": "Some of these results are doubtful; see the notes after them.", "structure": {"cell": {"a": 7.398, "b": 11.243, "c": 6.534}, "sites": [["Ti", "4b", 0.25, 0.0004, 0], ["Ti", "4b", 0.25, 0.1958, 0.3731], ["Ti", "4b", 0.25, 0.7263, 0.8429], ["Ir", "4a", 0, 0, 0.3231], ["Ir", "8c", 0.0464, 0.1239, 0.703], ["Ge", "4b", 0.25, 0.5427, 0.0795], ["Ge", "8c", 0.0033, 0.1676, 0.0746]], "relaxed_in": "r²SCAN", "starting_structure": "a calculated one from the Materials Project"}, "values": {"magnetic_order": "ferromagnetic", "kind_of_order_is_decided_in_this_method": false, "net_moment_μB_per_formula_unit": 0.5, "magnetisation_T": 0.13, "site_moments_μB": {"Ti1": 0.17, "Ti2": 0.09, "Ti3": 0.6, "Ir1": 0.15, "Ir2": 0.13}, "spin_polarisation_at_fermi_level_percent": 29, "with_spin_orbit": {"sizes_of_spin_moments_μB": {"Ti": {"from": 0.06, "to": 0.57}}, "net_spin_moment_μB_per_formula_unit": 0.44}, "without_it_on_the_same_k_points": {"sizes_of_spin_moments_μB": {"Ti": {"from": 0.08, "to": 0.59}}, "net_spin_moment_μB_per_formula_unit": 0.48}, "list_of_orders": [{"order": "parallel spins", "energy_meV_per_magnetic_atom": 0}, {"order": "spins opposed in half of the Ti3–Ti3 pairs at 3.31 Å, none at 6.29 Å and none at 7.18 Å", "energy_meV_per_magnetic_atom": 12.8}, {"order": "spins opposed in half of the Ti3–Ti3 pairs at 3.31 Å, none at 6.29 Å and all at 7.18 Å", "energy_meV_per_magnetic_atom": 12.9}, {"order": "spins opposed in all of the Ti3–Ti3 pairs at 3.31 Å, none at 6.29 Å and none at 7.18 Å", "energy_meV_per_magnetic_atom": 14.8}]}, "ground_state": {"method": "r²SCAN", "program": "dft", "energy_above_hull_meV_per_atom": 7}, "notes_on_the_results": {"notes": ["By their coarse meshes of k-points, the list's energies can be several meV off.", "The crystal lies 7 meV per atom above another structure of this formula, one from the Materials Project in space group Pnma.", "The magnetic order is undecided, since the lowest states are too close to rank with confidence. One of them has opposed spins and no net moment, and the values are for another.", "This is the lowest state found from 11 collinear starts. The list's distances and energies, per magnetic atom, are from rougher runs with fewer k-points, on the structure relaxed from parallel spins. With the two compared states relaxed and with the full k-points, the best other state lies 2.5 meV per magnetic atom higher. The list leaves out further states, from +17.0 up. The atoms that count as magnetic here are 1/3 of the Ti."]}}